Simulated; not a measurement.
{"formula": "Pd2Zn5", "space_group": "P4/mbm", "property": "Bader charges", "method": {"name": "r²SCAN, with Bader's analysis of the density", "program": "our DFT code", "known_error": "In our tests on over 100 crystals, our DFT code's and VASP's mean charges of an element differed by 0.01 e in the median, and by about 0.3 e at most, in perchlorates, where our DFT code's match a calculation with all the electrons."}, "notes": ["A Bader charge is not an oxidation state: in a salt it's usually smaller, and in an alloy it also counts how the atoms share the space.", "Our own script averages the atoms' charges, and gives any maximum of the density on a bond between two like atoms of a non-metal or metalloid to those atoms.", "Electrons between the atoms, as in an electride, count as an atom's unless the density has a maximum there."], "caution": "The crystal's structure or ground state is in some doubt; see the notes after the results.", "structure": {"cell": {"a": 8.741, "c": 2.733}, "sites": [["Pd", "4g", 0.1827, 0.6827, 0], ["Zn", "2c", 0, 0.5, 0.5], ["Zn", "8j", 0.0582, 0.2054, 0.5]], "relaxed_in": "r²SCAN", "starting_structure": "a guess, made by putting other elements into another crystal's structure, and relaxing or resizing it with learned potentials"}, "values": {"mean_charges_e": {"Pd": -0.6, "Zn": 0.24}, "mean_basin_volumes_Å3": {"Pd": 17.2, "Zn": 14.0}}, "ground_state": {"method": "r²SCAN", "program": "our DFT code", "energy_above_hull_meV_per_atom": 82, "magnetic_order": "none"}, "notes_on_the_results": {"notes": ["The remaining notes are on the crystal's structure and ground state.", "Another structure of this formula, one from Alexandria in space group C2/c, lies 48 meV per atom below the crystal."]}, "run_times": {"this_property": ["Our DFT code, r²SCAN single point with Bader charges (14 atoms, 450 k-points): 42 s on 4 vCPUs (Intel Xeon)."]}}